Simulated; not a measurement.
{"formula": "Sr3OS2", "space_group": "C2/c", "property": "Bader charges", "method": {"name": "r²SCAN, with Bader's analysis of the density", "program": "our DFT code", "known_error": "In our tests on over 100 crystals, our DFT code's and VASP's mean charges of an element differed by 0.01 e in the median, and by about 0.3 e at most, in perchlorates, where our DFT code's match a calculation with all the electrons."}, "notes": ["A Bader charge is not an oxidation state: in a salt it's usually smaller, and in an alloy it also counts how the atoms share the space.", "Our own script averages the atoms' charges, and gives any maximum of the density on a bond between two like atoms of a non-metal or metalloid to those atoms.", "The remaining notes are on the crystal's structure and ground state.", "The gap in r²SCAN is typically 20 to 30% too narrow, by our tests."], "structure": {"cell": {"a": 12.861, "b": 5.972, "c": 8.011, "beta": 108.15}, "sites": [["Sr", "4e", 0, 0.0467, 0.25], ["Sr", "8f", 0.1464, 0.4998, 0.5733], ["O", "4e", 0, 0.4586, 0.25], ["S", "8f", 0.1709, 0.0008, 0.0854]], "relaxed_in": "r²SCAN", "starting_structure": "a calculated one from the Alexandria database"}, "values": {"mean_charges_e": {"Sr": 1.52, "O": -1.54, "S": -1.51}, "mean_basin_volumes_Å3": {"Sr": 18.8, "O": 21.7, "S": 34.0}}, "ground_state": {"method": "r²SCAN", "program": "our DFT code", "energy_above_hull_meV_per_atom": 114, "magnetic_order": "none"}, "run_times": {"this_property": ["Our DFT code, r²SCAN single point with Bader charges (12 atoms, 135 k-points): 33 s on 4 vCPUs (Intel Xeon)."]}}